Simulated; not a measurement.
{"formula": "SrAlSiN3", "space_group": "P2_1", "property": "lattice thermal conductivity", "of": {"temperature_K": 600}, "method": {"name": "the phonons' Boltzmann equation with three-phonon, four-phonon and isotope scattering, and wave-like tunnelling between branches, on forces from r²SCAN", "program": "The DFT code, phono3py 4.13 and FourPhonon 1.3, with our own scripts for the force constants", "known_error": "In our test of r²SCAN near 300 K on 44 crystals that are bonded in three dimensions, it lay typically 13% above single crystals' measured values and 50% above polycrystals', and one in ten was off by a factor of 2."}, "notes": ["The crystal is taken as perfectly ordered, and any mixing of its elements on one kind of site, as in a solid solution, would usually lower the conductivity, and greatly if their masses differ widely.", "The conductivity is a mean over directions, for the perfect lattice as it is at 0 K, whether or not that survives to this temperature.", "The force constants were fitted to the forces in 142 randomly displaced supercells, with Born charges found by perturbation theory with r²SCAN.", "The strongest bonds set the cubic forces' share, which says little of a loosely held atom.", "The carriers' medians are weighted by the heat that each mode carries, and that of the free path needn't be the product of the other two. These medians follow whichever modes still carry the heat, so more scattering can raise them.", "Branches are counted from the lowest at each wavevector.", "The phonons' mesh has 729 wavevectors, and a listed mode's share of the heat is that of all its equivalent wavevectors together. The modes nearest Γ also stand for the longer waves that the mesh misses, so their shares, and those of the lowest frequencies, depend on the mesh.", "Tunnelling between branches is in the conductivity, and is left out of the shares of the heat and of the medians.", "An element's sites are numbered in the order in which the structure lists them.", "Wavevectors q are in the reciprocal axes of the conventional cell.", "The remaining notes are on the crystal's structure and ground state.", "The gap in r²SCAN is typically 20 to 30% too narrow, by our tests."], "values": {"conductivity_W_per_m_K": 8.6, "conductivity_by_axis_W_per_m_K": {"a": 9.0, "b": 8.8, "c": 8.5}, "principal_conductivities_W_per_m_K": [7.8, 8.8, 9.2], "isotopically_pure_conductivity_W_per_m_K": 8.6, "conductivity_in_100_nm_grains_W_per_m_K": 5.0, "conductivity_by_axis_within_one_100_nm_grain_W_per_m_K": {"a": 5.2, "b": 5.2, "c": 5.0}, "frequency_below_which_heat_is_carried_in_100_nm_grains_cm-1": {"50%": 108, "90%": 512}, "percent_of_heat_by_the_lowest_three_branches_in_100_nm_grains": 51, "lattice_thermal_diffusivity_mm2_per_s": 2.9, "isochoric_heat_capacity_MJ_per_m3_K": 2.98, "heat_carriers": {"median_free_path_nm": 92, "median_speed_km_per_s": 4.3, "median_lifetime_ps": 15, "percent_of_heat_capacity_that_carries_half_the_heat": 0.26}, "frequency_below_which_heat_is_carried_cm-1": {"50%": 68, "90%": 386}, "percent_of_heat_by_frequency_cm-1": {"0 to 100": 70, "100 to 200": 5, "200 to 300": 8, "300 to 400": 7, "400 to 500": 3, "500 to 600": 3, "over 600": 3}, "percent_of_heat_by_branch": {"1": 29, "2": 24, "3": 20, "4": 0, "5": 1, "6": 1, "7 to 36": 26}, "modes_that_carry_the_most_heat": [{"branch": 1, "at": "q = (0, 1/9, 0)", "equivalent_wavevectors": 2, "frequency_cm-1": 31, "speed_km_per_s": 4.2, "lifetime_ps": 130, "percent_of_heat": 4.1}, {"branch": 2, "at": "q = (0, 1/9, 0)", "equivalent_wavevectors": 2, "frequency_cm-1": 37, "speed_km_per_s": 4.9, "lifetime_ps": 76, "percent_of_heat": 3.4}, {"branch": 2, "at": "q = (1/9, 0, −1/9)", "equivalent_wavevectors": 2, "frequency_cm-1": 33, "speed_km_per_s": 4.3, "lifetime_ps": 100, "percent_of_heat": 3.4}, {"branch": 1, "at": "q = (0, 0, 1/9)", "equivalent_wavevectors": 2, "frequency_cm-1": 34, "speed_km_per_s": 4.7, "lifetime_ps": 83, "percent_of_heat": 3.2}, {"branch": 3, "at": "q = (1/9, 0, 0)", "equivalent_wavevectors": 2, "frequency_cm-1": 59, "speed_km_per_s": 7.3, "lifetime_ps": 34, "percent_of_heat": 3.1}, {"branch": 1, "at": "q = (1/9, 0, 0)", "equivalent_wavevectors": 2, "frequency_cm-1": 38, "speed_km_per_s": 5.0, "lifetime_ps": 67, "percent_of_heat": 3.0}, {"branch": 3, "at": "q = (0, 1/9, 0)", "equivalent_wavevectors": 2, "frequency_cm-1": 66, "speed_km_per_s": 8.6, "lifetime_ps": 20, "percent_of_heat": 2.7}, {"branch": 3, "at": "q = (1/9, 0, −1/9)", "equivalent_wavevectors": 2, "frequency_cm-1": 68, "speed_km_per_s": 8.2, "lifetime_ps": 22, "percent_of_heat": 2.5}], "heat_capacity_weighted_anharmonic_linewidth_percent_of_frequency": 1.9, "cubic_forces_at_classical_thermal_displacements_percent_of_harmonic": 17, "four_phonon_percent_of_heat_carrying_phonons_scattering": 8, "tunnelling_percent_of_conductivity": 7}, "structure": {"cell": {"a": 5.692, "b": 5.16, "c": 5.725, "beta": 119.35}, "sites": [["Sr", "2a", 0.1835, 0, 0.1891], ["Al", "2a", 0.4737, 0.982, 0.8266], ["Si", "2a", 0.1708, 0.4875, 0.5277], ["N", "2a", 0.1386, 0.1572, 0.6033], ["N", "2a", 0.2831, 0.5005, 0.2996], ["N", "2a", 0.3825, 0.6331, 0.8354]], "relaxed_in": "r²SCAN", "starting_structure": "a calculated one from the Materials Project"}, "ground_state": {"method": "r²SCAN", "program": "dft", "energy_above_hull_meV_per_atom": 6, "magnetic_order": "none"}, "notes_on_the_results": {"notes": ["The direction of the lowest principal value lies 17° from the normal to a and b.", "The conductivity would be 9% higher without four-phonon scattering, and unchanged in the relaxation-time approximation.", "Our own correction for the longest sound waves, which phono3py's mesh samples poorly, gives 19% of the conductivity.", "The grains' walls are taken to scatter every phonon. The conductivity in grains includes 0.59 W/(m K) of tunnelling, which was calculated again with the walls' scattering added to the modes' widths. The values by axis within one grain include tunnelling.", "Tunnelling isn't calculated again for the mean values without four-phonon scattering and with one isotope of each element, but is held at 0.59 W/(m K).", "By the fitted force constants, the lowest optical mode at Γ is 122 cm⁻¹, with 94% of its kinetic energy on Sr; and the lowest mode of the waves that double the cell, at q = (1/2, 0, 1/2), is 56 cm⁻¹, with 57% of its kinetic energy on Sr, 23% on N (11% on N1) and 10% on Si. A mode can be low because its atoms are heavy, so these shares needn't show which atom is held most loosely.", "A separate calculation of its harmonic spectrum, by frozen waves, found no imaginary mode at its own wavevectors."]}, "run_times": {"this_property": ["Drawing of randomly displaced supercells: 4 s on 4 vCPUs (AMD EPYC).", "r²SCAN single point, 98 runs: from 12 s (36 atoms, 9 k-points) to 24 s (60 atoms, 6 k-points) on 4 vCPUs (AMD EPYC), summing to 28 min.", "r²SCAN single point, 48 runs: from 7 s (60 atoms, 2×2×2 k-mesh) to 13 s (60 atoms, 12 k-points) on 16 vCPUs (AMD EPYC), summing to 7.3 min.", "r²SCAN DFPT permittivity and Born charges with their ground state (12 atoms, 64 k-points, further k-points of its own for the field's response): 11 s on 16 vCPUs (AMD EPYC).", "phono3py and FourPhonon, phonon Boltzmann transport with three-phonon scattering and randomly sampled four-phonon processes, after a fit of force constants to given forces (12 atoms, 729 three-phonon q-points): 7.9 min on 16 vCPUs (AMD EPYC).", "Together these used 6.0 vCPU-hours."]}}